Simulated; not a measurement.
{"formula": "Y4Bi2AsS", "space_group": "P2/m", "property": "optical response and colour of a metal", "method": {"name": "r²SCAN+rVV10", "program": "dft", "known_error": "In our tests on 21 metals, its reflectance near 633 nm missed the measured one by 4 percentage points in the median, but by 19 to 28 in copper, TiN and AuAl₂, and in an earlier test by 38 in VN."}, "notes": ["The spectrum is that of independent particles, without local fields or spin–orbit coupling. The free electrons' damping isn't calculated, but taken as 0.1 eV. The transitions between bands are smeared by 0.1 eV, and their lifetimes, which would smooth peaks and dips, are left out.", "A reflectance is a flat surface's at normal incidence, and the colour is that of its mirror reflection in daylight. They and ε are means over polarisations. The film is free-standing and has that mean ε, and the sunlight is AM1.5G. The sphere is far smaller than the wavelength, and a value for a range is a mean over photon energy.", "The lowest plasmon is taken as the first energy at which ε₁ rises through zero with an ε₂ under 2, or under 5 if that zero is sharp. The strongest peak of energy loss can lie far higher. Over 8 eV ε₁ often grazes zero, so the plasmon can be many eV wide, and another zero could have counted. Its energy hasn't been tested against measurement."], "values": {"unscreened_plasma_energy_of_free_electrons_eV": 3.41, "least_unscreened_plasma_energy_over_polarisations_eV": 3.18, "polarisation_of_plasmon_and_onset": "in the direction in which the crystal conducts best", "lowest_plasmon_eV": 15.72, "interband_onset_eV": null, "reflectance_percent": {"450 nm": 38, "550 nm": 34, "633 nm": 33, "650 nm": 33}, "permittivity_at_633_nm": {"ε1": 7.6, "ε2": 8.4}, "interband_ε2": {"0.5 eV": 1.6, "0.75 eV": 1.9, "1 eV": 5.6, "1.25 eV": 6.4, "1.5 eV": 8.3, "2 eV": 8.1, "3 eV": 12, "5 eV": 9.0}, "colour_CIELAB": {"L*": 65, "a*": 1, "b*": -5, "C*": 5}, "sunlight_absorbed_by_an_opaque_piece_percent": 62, "daylight_through_a_10_nm_film_percent": 42, "width_of_hyperbolic_range_eV": 0.0, "absorption_of_a_small_sphere_in_water_um2_per_um3": {"400 to 700 nm": 11, "700 to 1350 nm": 6.5}, "mean_interband_ε2_from_800_to_2500_nm": 4.8}, "structure": {"cell": {"a": 7.288, "b": 4.214, "c": 7.376, "beta": 109.29}, "sites": [["Y", "2m", 0.242, 0, 0.7268], ["Y", "2n", 0.2566, 0.5, 0.2728], ["Bi", "1a", 0, 0, 0], ["Bi", "1e", 0.5, 0.5, 0], ["As", "1f", 0, 0.5, 0.5], ["S", "1g", 0.5, 0, 0.5]], "relaxed_in": "r²SCAN+rVV10", "starting_structure": "a calculated one from the Alexandria database"}, "ground_state": {"method": "r²SCAN+rVV10", "program": "dft", "energy_above_hull_meV_per_atom": 62, "magnetic_order": "none"}, "notes_on_the_results": {"notes": ["The free electrons' plasma energy is 3.41 eV (3.5 along b, 3.5 along a and 3.2 perpendicular to the ab plane). The plasmon is given for light polarised in the direction in which the crystal conducts best. That polarisation's ε₁ first rises through zero at 0.82 eV, but with an ε₂ of 5.8 that is too damped to count as a plasmon. The lowest zero that is sharp, or has little loss, is the plasmon at 15.72 eV.", "Up to 8 eV, the mean ε₂ of the transitions between bands has a local peak of 12 at 3.0 eV. For light polarised in the direction in which the crystal conducts best, the ε₂ of the transitions between bands is already over 1 at 0.3 eV, the lowest energy that is looked at, so no onset is given. But it falls under 1 higher up. Counting only energies below 5 eV, it stays there longest from 0.43 eV, and that stretch ends at 0.67 eV. A clear window, in which it stays under 1 just above the plasmon, is looked for only where the plasmon lies under 5 eV.", "At 633 nm, by axis, ε is 5.1 + 6.4i at 5° from a, 5.3 + 6.7i along b and 12 + 12i nearly perpendicular to the ab plane. Depending on the polarisation, the reflectance runs from 28 to 41%, a contrast of 13 points.", "Between 0.5 and 5 eV, a small sphere of it in water absorbs with its most prominent peak at 0.76 eV, where its cross-section for each volume is 18 μm² per μm³ and ε is −2.6 + 3.2i for the polarisation that absorbs most. By 5 eV that cross-section has risen further, to 47. The sphere's plasmon needs ε₁ near −3.5 and a small ε₂.", "From 5.26 eV to 6.22 eV, ε₁ is negative for one polarisation and positive for another. But to count as hyperbolic it has to be larger in size than ε₂ in both, and no such range is 0.05 eV wide. Within that stretch it comes nearest at 5.60 eV, where ε is −0.38 + 7.8i at 48° from c and 0.43 + 8.5i along b."]}, "run_times": {"this_property": ["r²SCAN+rVV10 single point with independent-particle optics (8 atoms, 250 k-points, 128 bands, k·p interpolation between the k-points): 55 s on 16 vCPUs (Intel Xeon)."]}}